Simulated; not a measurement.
{"formula": "ZrAg2", "space_group": "I4/mmm", "property": "relaxed structure and formation energy", "method": {"name": "r²SCAN", "program": "dft", "known_error": "On alloys and other crystals with few anions or none in our tests, it missed measured formation enthalpies by 0.05 eV per atom and volumes by 1.5% on average. Its competing phases and elements may have used one too. Put on one zero, their energies agreed within 0.13 meV per atom in nine of ten, but about one magnetic run in fifty ended in another state."}, "notes": ["A learned potential took the relaxation's first steps, and DFT finished it. No distortion of lower symmetry was looked for, except any that an order of spins or orbitals brings, so the crystal may be unstable against one.", "The hull is built from a list of measured and predicted phases of these elements, in the same method. Most of those were relaxed by a learned potential and then loosely by DFT, which in a few left the potential's cell as it was.", "In our tests the cohesive energies of 22 transition metals missed by 0.4 eV per atom on average, and a compound carries its elements' errors in proportion.", "The states at the Fermi level are averaged over about 0.1 eV.", "The formation energy is relative to ω-Zr (lower in r²SCAN than its usual form) and fcc Ag.", "A real form can lie above another if it is made at high pressure or temperature. DFT can also misrank two forms, as r²SCAN puts rutile above anatase, and hcp Co above bcc.", "r²SCAN can give a metal moments that are too large, or that the real one lacks, and can choose the wrong order."], "caution": "Some of these results are doubtful; see the notes after them.", "structure": {"cell": {"a": 3.537, "c": 9.062}, "sites": [["Zr", "2a", 0, 0, 0], ["Ag", "4e", 0, 0, 0.3276]], "relaxed_in": "r²SCAN", "before_relaxation": {"source": "a calculated one from the Materials Project", "space_group": "I4/mmm", "cell": {"a": 3.543, "c": 9.01}, "sites": [["Zr", "2a", 0, 0, 0], ["Ag", "4e", 0, 0, 0.3275]]}}, "values": {"formation_energy_eV_per_atom": -0.045, "energy_above_hull_meV_per_atom": 37, "cohesive_energy_eV_per_atom": 3.86, "band_gap_eV": 0.0, "states_at_fermi_level_per_eV_per_atom": 0.29, "unenhanced_sommerfeld_coefficient_mJ_per_K2_per_mol_of_atoms": 0.68, "density_g_per_cm3": 8.99, "volume_Å3_per_atom": 18.89, "magnetic_order": "antiferromagnetic", "kind_of_order_is_decided_in_this_method": true, "net_moment_μB_per_formula_unit": 0.0, "dimensions_of_bonding": 3, "is_polar": false, "nearest_neighbours_Å": {"Ag–Ag": 2.87, "Zr–Ag": 2.95}, "neighbours": {"Zr": "10 Ag (8 at 2.95 and 2 at 2.97 Å) and 4 Zr at 3.54 Å", "Ag": "5 Ag (4 at 2.87 and 1 at 3.12 Å) and 5 Zr (4 at 2.95 and 1 at 2.97 Å)"}, "lowest_mixture_of_other_formulas": [{"formula": "ZrAg", "space_group": "P4/nmm", "share_of_atoms": 0.667, "formation_energy_eV_per_atom": -0.123, "structure_is_from": "the Materials Project"}, {"formula": "Ag", "share_of_atoms": 0.333}], "energy_above_that_mixture_meV_per_atom": 37}, "notes_on_the_results": {"notes": ["In a separate calculation of its elastic constants at 0 K, a strain lowered the structure's energy, so it came out mechanically unstable. These values are for it undistorted.", "Another structure of this formula, one from Alexandria in space group P6/mmm, lies 17 meV per atom below the crystal. That structure has a formation energy of −0.062 eV per atom and 18.6 Å³ per atom, and is listed with 3 atoms in its primitive cell. On its own mesh of k-points, that structure's gap is zero in r²SCAN.", "The relaxed crystal is itself among the listed phases, one from the Materials Project, and the Materials Project or the COD lists a sample in its space group.", "Its electrons could fill whole bands, but these overlap the next by at least 0.70 eV."]}, "run_times": {"relaxation_and_ground_state": ["r²SCAN single point, 6 runs: from 5 s (3 atoms, 576 k-points, light settings) to 16 s (6 atoms, 288 k-points, spin-polarised, light settings) on 4 vCPUs (AMD EPYC), summing to 56 s.", "r²SCAN single point, 2 runs (spin-polarised): 10 s (12 atoms, 144 k-points, light settings) and 10 s (6 atoms, 2,000 k-points) on 16 vCPUs (AMD EPYC).", "r²SCAN relaxation (3 atoms, 864 k-points, spin-polarised, 5 steps): 16 s on 4 vCPUs (AMD EPYC).", "r²SCAN relaxation (3 atoms, 4,000 k-points, spin-polarised, 4 steps): 13 s on 16 vCPUs (AMD EPYC).", "r²SCAN single point with band energies (6 atoms, 2,000 k-points, bands at 186 k-points, spin-polarised): 20 s on 16 vCPUs (AMD EPYC).", "Together these used 19 vCPU-minutes."]}}